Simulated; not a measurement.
{"formula": "Ca3Si4", "space_group": "Immm", "property": "plasma frequency and Fermi velocity", "method": {"name": "r²SCAN", "program": "The DFT code and BoltzTraP2 26.3.1", "known_error": "In our tests on 28 metals, its plasma frequencies missed the measured ones by 13% in the median and were mostly too high, most of all in the magnets Fe and FeSn, at 1.7 and 2.6 times the measured."}, "notes": ["BoltzTraP2 interpolated the bands from 598 irreducible k-points. The sums over the Fermi surface are at 300 K, without spin–orbit coupling. The plasma frequency is Drude's, unscreened. All electrons are taken to have one mean free path λ, which isn't calculated. Correlations that make electrons heavier are left out."], "caution": "The crystal's structure or ground state is in some doubt; see the notes after the results.", "values": {"plasma_frequency_eV": 3.5, "rms_fermi_velocity_1e5_m_per_s": 4.75, "resistivity_times_mean_free_path_1e-16_ohm_m2": 20.0, "lowest_plasma_frequency_eV": 2.7, "highest_plasma_frequency_eV": 4.63, "resistivity_times_mean_free_path_along_best_axis_1e-16_ohm_m2": 12.5, "resistivity_times_mean_free_path_along_worst_axis_1e-16_ohm_m2": 29.5}, "structure": {"cell": {"a": 3.89, "b": 4.502, "c": 17.836}, "sites": [["Ca", "2a", 0, 0, 0], ["Ca", "4j", 0.5, 0, 0.1839], ["Si", "4i", 0, 0, 0.4334], ["Si", "4j", 0.5, 0, 0.3569]], "relaxed_in": "r²SCAN", "starting_structure": "a guess, made by putting other elements into a known structure and scaling its cell"}, "ground_state": {"method": "r²SCAN", "program": "dft", "energy_above_hull_meV_per_atom": 26, "magnetic_order": "none"}, "notes_on_the_results": {"notes": ["The plasma frequency is 4.63 eV along a, 2.85 along c and 2.70 along b, with a root mean square of 3.50. On their own k-mesh, these sums have 0.46 states per eV and atom at the Fermi level.", "The resistivity times λ is 12.5 × 10⁻¹⁶ Ω m² along a, 27.5 along c and 29.5 along b, with a harmonic mean of 20.0.", "The remaining notes are on the crystal's structure and ground state.", "The crystal lies 26 meV per atom above another structure of this formula, one from the Materials Project in space group P6_3/m."]}, "run_times": {"this_property": ["r²SCAN single point with band energies (7 atoms, 320 k-points, bands at 93 k-points): 13 s on 4 vCPUs (AMD EPYC).", "r²SCAN single point with band energies, 4 runs (7 atoms, 320 k-points): from 8 s (bands at 282 k-points) to 13 s (bands at 598 k-points) on 16 vCPUs, summing to 40 s.", "BoltzTraP2, band interpolation and Boltzmann transport, 3 runs (7 atoms, 4 bands): from 4 s (93 irreducible k-points) to 4 s (598 irreducible k-points) on 4 vCPUs (AMD EPYC), summing to 12 s.", "Together these used 12 vCPU-minutes."]}}